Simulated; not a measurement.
{"formula": "Y2Fe5C4", "space_group": "Fmmm", "property": "optical response and colour of a metal", "method": {"name": "r²SCAN", "program": "dft", "known_error": "In our tests on 21 metals, its reflectance near 633 nm missed the measured one by 4 percentage points in the median, but by 19 to 28 in copper, TiN and AuAl₂, and in an earlier test by 38 in VN."}, "notes": ["The spectrum is that of independent particles, without local fields or spin–orbit coupling. The free electrons' damping isn't calculated, but taken as 0.1 eV. The transitions between bands are smeared by 0.1 eV, and their lifetimes, which would smooth peaks and dips, are left out.", "A reflectance is a flat surface's at normal incidence, and the colour is that of its mirror reflection in daylight. They and ε are means over polarisations. The film is free-standing and has that mean ε, and the sunlight is AM1.5G. The sphere is far smaller than the wavelength, and a value for a range is a mean over photon energy.", "These are the figures of the magnetic order that is given, and can change much with that order. The plasma energy and colour can be far off if the moments are false.", "The lowest plasmon is taken as the first energy at which ε₁ rises through zero with an ε₂ under 2, or under 5 if that zero is sharp. The strongest peak of energy loss can lie far higher. Over 8 eV ε₁ often grazes zero, so the plasmon can be many eV wide, and another zero could have counted. Its energy hasn't been tested against measurement.", "The remaining notes are on the crystal's structure and ground state.", "r²SCAN puts the magnetic metals Cr, Fe and Co too low in energy beside many of their compounds, so one that has been made can seem unstable, most of all where that element is among its competing phases.", "r²SCAN can give a metal moments that are too large, or that the real one lacks, and can choose the wrong order."], "structure": {"cell": {"a": 4.835, "b": 9.783, "c": 10.234}, "sites": [["Y", "8i", 0, 0, 0.3477], ["Fe", "4a", 0, 0, 0], ["Fe", "8e", 0.25, 0.25, 0], ["Fe", "8f", 0.25, 0.25, 0.25], ["C", "16m", 0, 0.1525, 0.1351]], "relaxed_in": "r²SCAN", "starting_structure": "a calculated one from the Open Quantum Materials Database"}, "values": {"unscreened_plasma_energy_of_free_electrons_eV": 2.64, "least_unscreened_plasma_energy_over_polarisations_eV": 2.31, "polarisation_of_plasmon_and_onset": "along a", "lowest_plasmon_eV": 13.15, "interband_onset_eV": null, "reflectance_percent": {"450 nm": 50, "550 nm": 50, "633 nm": 49, "650 nm": 49}, "permittivity_at_633_nm": {"ε1": 7.6, "ε2": 20}, "interband_ε2": {"0.5 eV": 41, "0.75 eV": 32, "1 eV": 25, "1.25 eV": 22, "1.5 eV": 21, "2 eV": 20, "3 eV": 15, "5 eV": 9.1}, "colour_CIELAB": {"L*": 76, "a*": 0, "b*": 0, "C*": 0}, "sunlight_absorbed_by_an_opaque_piece_percent": 49, "daylight_through_a_10_nm_film_percent": 23, "width_of_hyperbolic_range_eV": 0.0, "absorption_of_a_small_sphere_in_water_um2_per_um3": {"400 to 700 nm": 13, "700 to 1350 nm": 5.0}, "mean_interband_ε2_from_800_to_2500_nm": 27}, "ground_state": {"method": "r²SCAN", "program": "dft", "energy_above_hull_meV_per_atom": 200, "magnetic_order": "ferrimagnetic"}, "notes_on_the_results": {"notes": ["The free electrons' plasma energy is 2.64 eV (2.9 along a, 2.6 along b and 2.3 along c). The plasmon is given for light polarised along a, where the crystal conducts best. That polarisation's ε₁ first rises through zero at 0.89 eV, but with an ε₂ of 30 that is too damped to count as a plasmon. The lowest zero that is sharp, or has little loss, is the plasmon at 13.15 eV.", "For light polarised along a, the ε₂ of the transitions between bands is already over 1 at 0.3 eV, the lowest energy that is looked at, so no onset is given. A clear window, in which it stays under 1 just above the plasmon, is looked for only where the plasmon lies under 5 eV.", "At 633 nm, by axis, ε is 9.8 + 15i along a, 3.8 + 21i along b and 9.2 + 25i along c. Depending on the polarisation, it reflects 43% along a, 52% along b and 53% along c, a contrast of 10 points.", "The absorption of a small sphere of it in water has no strong, clear peak between 0.5 and 5 eV, but rises to 48 μm² per μm³ by 5 eV. The sphere's plasmon needs ε₁ near −3.5 and a small ε₂.", "From 2.83 eV to 4.14 eV, ε₁ is negative for one polarisation and positive for another, and that is the widest of several such stretches. But to count as hyperbolic it has to be larger in size than ε₂ in both, and no such range is 0.05 eV wide. Within that stretch it comes nearest at 3.64 eV, where ε is −2.3 + 12i along a, 2.4 + 8.4i along b and −0.51 + 13i along c."]}, "run_times": {"this_property": ["r²SCAN single point with independent-particle optics (11 atoms, 768 k-points, 384-point k-mesh for the optics, 138 bands, k·p interpolation between the k-points, spin-polarised): 53 s on 16 vCPUs (AMD EPYC)."]}}